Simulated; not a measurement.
{"material": "amorphous In₇₈Ga₁₃Hf₉ oxide", "family": "amorphous oxide semiconductors", "design": {"base": "In", "second": "Ga", "second_percent": 13, "third": "Hf", "third_percent": 9, "fourth": null, "fourth_percent": 0}, "nominal_atomic_percent": {"Ga": 5.11, "Hf": 3.54, "In": 30.65, "O": 60.71}, "method": "One cell of this glass, which learned potentials quenched from the melt and DFT then relaxed. One cell's values scatter about the glass's. Springs kept the hot anions from pairing. So fast a quench leaves more disorder than a real glass has, and the composition may really crystallise or unmix. VASP then calculated the cells in r²SCAN+rVV10 at one k-point, without spin. A cell counts as relaxed if no force is over 0.15 eV/Å. A learned potential proposes how the ions follow a strain or a field, and directions in which it slides are pinned. That can leave one cell's modulus a fifth too high. The moduli are Voigt's averages, an upper bound. Neighbours are counted within 1.32 times the cation's usual distance to its three nearest anions, and their means are over the cations. The mean bond length averages each kind of bond's median. The formation energy is from the elements' crystals and molecules, whose runs had their own cutoff and k-meshes, with no correction. The electrons' responses are plain r²SCAN's. ε∞ is from our DFT code, by perturbation theory on a 3×3×3 mesh, with the cells as VASP had relaxed them. The ions' part of κ is VASP's, with Born charges from a finite field at one k-point. The spectrum is VASP's, of independent electrons on a 3×3×3 mesh, with the empty bands raised by HSE06's shift. Tauc's line is fitted where α is 30,000 to 200,000 per cm, and no gap is given where it ends well below the cells' lowest transitions. The index is at 633 nm, from our DFT code's ε∞, with that spectrum's dispersion.", "check_against_measurements": {"summary": "Against measurements on dense films and bulk glasses of oxides and oxynitrides, this method's mean error, and its root-mean-square error in a change, were: density 1% low and 5% (45 cases); Young's modulus 18% low and 21% (29 cases); index 1% high and 3% (34 cases); dielectric constant κ 3% low and 37% (76 cases); Tauc gap 13% low and 23% (31 cases, and 1 with no value). Over amorphous materials of all sorts, they were 1% high and 2% for 50 bond lengths, and 1% high and 13% for 53 coordination numbers. No formation energy or thermal conductivity was compared. Those cases had ε∞ from VASP's finite field at one k-point, so the index and κ with our DFT code's ε∞ haven't been compared with measurements.", "properties": {"density": {"bar": "met", "least_change_taken_as_resolved": "12%"}, "Young's modulus": {"bar": "missed, with an error in a change of 21% (23% among films), against a bar of 11% and 64% for predicting no change", "least_change_taken_as_resolved": "26%"}, "refractive index": {"bar": "missed, with an error in a change of 4.1% among films, against a bar of 3.5% and 19% for predicting no change", "least_change_taken_as_resolved": "7%"}, "dielectric constant κ": {"bar": "missed, with an error in a change of 37% (45% among films), against a bar of 15% and 90% for predicting no change", "least_change_taken_as_resolved": "57%"}, "mean bond length": {"bar": "missed, with an error in a change of 2.7% among films, against a bar of 2% and 22% for predicting no change", "least_change_taken_as_resolved": "4%"}, "mean coordination number": {"bar": "missed, with an error in a change of 13% (15% among films), against a bar of 10% and 69% for predicting no change", "least_change_taken_as_resolved": "17%"}}}, "atoms_in_the_cell": {"Ga": 5, "Hf": 4, "In": 31, "O": 62}, "density_g_per_cm3": 7.115, "youngs_modulus_gpa": 128.977, "mean_coordination": 5.675, "mean_bond_length_angstrom": 2.138, "formation_energy_ev_per_atom": -2.037, "static_dielectric_constant": 15.558, "refractive_index": 2.156, "bulk_modulus_gpa": 129.769, "shear_modulus_gpa": 48.33, "electronic_dielectric_constant": 4.418, "hse06_gap_between_levels_at_gamma_ev": 2.352, "failures": [], "structure_from_the_learned_potential": {"cubic_cell_side_angstrom": 10.956, "positions_angstrom": {"Ga": [[9.687, 6.508, 1.799], [4.568, 5.448, 6.209], [6.636, 10.804, 8.422], [8.632, 10.322, 6.086], [9.62, 9.304, 1.667]], "Hf": [[1.14, 7.332, 8.326], [4.738, 10.868, 4.617], [0.296, 4.9, 10.68], [2.064, 2.555, 3.942]], "In": [[3.302, 5.143, 9.59], [5.258, 2.133, 10.08], [4.3, 8.687, 2.254], [7.216, 8.898, 3.798], [9.005, 7.589, 9.837], [6.877, 10.556, 0.936], [8.785, 2.8, 9.429], [6.28, 6.474, 1.077], [1.335, 4.853, 6.168], [3.967, 2.234, 7.134], [9.766, 3.977, 4.163], [10.066, 10.579, 9.409], [1.718, 8.214, 0.531], [6.358, 7.829, 6.756], [2.612, 0.783, 1.27], [9.245, 5.448, 7.198], [2.086, 5.755, 3.03], [4.717, 8.154, 9.645], [7.94, 3.524, 1.394], [10.48, 1.435, 1.274], [6.967, 2.647, 6.24], [0.873, 10.165, 4.036], [6.344, 5.074, 8.839], [10.128, 7.633, 4.993], [2.959, 8.046, 5.212], [7.757, 1.257, 3.722], [10.825, 1.777, 6.538], [7.12, 5.478, 3.947], [4.986, 2.775, 2.639], [2.608, 10.331, 7.894], [1.401, 1.952, 9.339]], "O": [[2.988, 9.763, 1.003], [3.3, 1.197, 8.897], [9.183, 7.917, 2.966], [7.865, 3.912, 7.795], [5.08, 3.714, 6.251], [2.192, 2.903, 6.155], [5.596, 10.174, 2.767], [0.894, 4.365, 4.086], [1.103, 7.63, 4.028], [5.683, 9.241, 8.17], [5.065, 6.103, 10.366], [4.103, 2.123, 0.796], [3.706, 0.277, 6.313], [8.252, 10.364, 2.533], [5.702, 8.54, 0.497], [0.06, 10.426, 2.137], [6.181, 7.284, 2.988], [3.097, 7.079, 1.797], [2.712, 8.699, 9.368], [4.609, 3.707, 8.882], [7.732, 6.725, 8.305], [8.838, 1.288, 5.862], [6.986, 3.514, 10.358], [10.652, 8.625, 8.985], [8.399, 10.432, 7.975], [0.392, 5.567, 1.59], [8.288, 6.404, 0.44], [6.064, 1.477, 7.746], [9.08, 1.063, 10.571], [1.733, 6.492, 10.243], [8.816, 5.083, 2.616], [7.712, 3.476, 4.515], [5.717, 1.755, 4.474], [2.956, 9.697, 3.919], [10.639, 2.754, 8.517], [6.103, 0.259, 10.138], [9.328, 2.337, 2.751], [6.986, 10.63, 5.047], [4.988, 8.793, 5.291], [6.776, 1.751, 1.822], [1.285, 2.192, 2.107], [0.061, 6.62, 6.691], [3.482, 1.188, 3.384], [1.972, 8.593, 6.919], [10.322, 5.886, 9.166], [3.365, 3.997, 3.231], [9.779, 3.608, 0.21], [6.155, 6.104, 5.601], [8.096, 8.443, 5.742], [1.86, 3.756, 10.3], [0.741, 1.184, 4.72], [0.669, 0.33, 7.957], [8.961, 5.877, 5.118], [10.383, 3.843, 6.193], [3.072, 5.957, 5.239], [8.627, 9.421, 10.947], [6.193, 4.576, 2.145], [0.895, 0.587, 10.786], [4.876, 6.438, 7.824], [10.28, 9.709, 5.35], [2.196, 5.589, 7.89], [10.635, 7.929, 0.767]]}}, "structure_relaxed_by_dft": {"cubic_cell_side_angstrom": 10.943, "positions_angstrom": {"Ga": [[9.674, 6.499, 1.801], [4.552, 5.442, 6.203], [6.628, 10.787, 8.421], [8.625, 10.309, 6.086], [9.615, 9.294, 1.674]], "Hf": [[1.152, 7.339, 8.309], [4.742, 10.849, 4.608], [0.286, 4.893, 10.663], [2.064, 2.553, 3.945]], "In": [[3.287, 5.12, 9.597], [5.248, 2.132, 10.076], [4.305, 8.678, 2.229], [7.21, 8.88, 3.799], [8.988, 7.582, 9.822], [6.887, 10.55, 0.931], [8.754, 2.789, 9.409], [6.273, 6.463, 1.071], [1.329, 4.847, 6.163], [3.97, 2.235, 7.134], [9.755, 3.966, 4.16], [10.073, 10.569, 9.408], [1.713, 8.216, 0.52], [6.353, 7.82, 6.752], [2.607, 0.786, 1.269], [9.233, 5.441, 7.194], [2.082, 5.751, 3.024], [4.71, 8.128, 9.625], [7.93, 3.525, 1.39], [10.459, 1.446, 1.264], [6.966, 2.647, 6.23], [0.89, 10.157, 4.029], [6.329, 5.065, 8.828], [10.116, 7.629, 4.995], [2.962, 8.036, 5.193], [7.752, 1.253, 3.709], [10.814, 1.775, 6.536], [7.111, 5.477, 3.943], [4.987, 2.783, 2.636], [2.629, 10.316, 7.883], [1.406, 1.943, 9.316]], "O": [[2.995, 9.76, 0.98], [3.31, 1.187, 8.898], [9.158, 7.908, 2.976], [7.847, 3.914, 7.782], [5.074, 3.707, 6.231], [2.186, 2.891, 6.158], [5.601, 10.166, 2.758], [0.894, 4.35, 4.079], [1.1, 7.625, 4.013], [5.657, 9.236, 8.151], [5.052, 6.077, 10.361], [4.087, 2.146, 0.799], [3.714, 0.285, 6.306], [8.253, 10.36, 2.54], [5.705, 8.521, 0.482], [0.078, 10.417, 2.13], [6.167, 7.276, 2.981], [3.086, 7.076, 1.785], [2.704, 8.677, 9.345], [4.596, 3.698, 8.863], [7.702, 6.725, 8.299], [8.825, 1.293, 5.87], [6.97, 3.521, 10.346], [10.653, 8.611, 8.989], [8.397, 10.41, 7.982], [0.391, 5.545, 1.597], [8.279, 6.384, 0.434], [6.076, 1.488, 7.753], [9.038, 1.053, 10.558], [1.711, 6.484, 10.232], [8.802, 5.07, 2.615], [7.698, 3.478, 4.501], [5.718, 1.752, 4.467], [2.971, 9.688, 3.897], [10.612, 2.735, 8.515], [6.076, 0.25, 10.134], [9.322, 2.33, 2.756], [6.972, 10.616, 5.048], [4.991, 8.779, 5.275], [6.771, 1.751, 1.803], [1.279, 2.184, 2.111], [0.067, 6.623, 6.683], [3.486, 1.191, 3.386], [1.974, 8.595, 6.893], [10.287, 5.868, 9.15], [3.363, 4.004, 3.224], [9.768, 3.585, 0.209], [6.141, 6.103, 5.589], [8.096, 8.428, 5.748], [1.845, 3.736, 10.296], [0.739, 1.184, 4.716], [0.682, 0.322, 7.938], [8.953, 5.87, 5.116], [10.37, 3.835, 6.195], [3.056, 5.95, 5.226], [8.612, 9.409, 10.94], [6.178, 4.575, 2.141], [0.873, 0.575, 10.761], [4.863, 6.445, 7.817], [10.273, 9.71, 5.333], [2.187, 5.575, 7.892], [10.621, 7.915, 0.772]]}}, "run_times": ["r²SCAN response to a field in our DFT code, 4 runs (99 to 102 atoms): 31 to 38 s each on one H100."]}